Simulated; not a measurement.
{"formula": "Sr3Pd3Au", "space_group": "C2/m", "property": "plasma frequency and Fermi velocity", "method": {"name": "r²SCAN", "program": "The DFT code and BoltzTraP2 26.3.1", "known_error": "In our tests on 28 metals, its plasma frequencies missed the measured ones by 13% in the median and were mostly too high, most of all in the magnets Fe and FeSn, at 1.7 and 2.6 times the measured."}, "notes": ["BoltzTraP2 interpolated the bands from 481 irreducible k-points. The sums over the Fermi surface are at 300 K, without spin–orbit coupling. The plasma frequency is Drude's, unscreened. All electrons are taken to have one mean free path λ, which isn't calculated. Correlations that make electrons heavier are left out."], "values": {"plasma_frequency_eV": 2.65, "rms_fermi_velocity_1e5_m_per_s": 4.86, "resistivity_times_mean_free_path_1e-16_ohm_m2": 36.8, "lowest_plasma_frequency_eV": 2.21, "highest_plasma_frequency_eV": 3.28, "resistivity_times_mean_free_path_along_best_axis_1e-16_ohm_m2": 26.5, "resistivity_times_mean_free_path_along_worst_axis_1e-16_ohm_m2": 55.6}, "structure": {"cell": {"a": 11.309, "b": 4.428, "c": 15.817, "beta": 111.6}, "sites": [["Sr", "4i", 0.0667, 0, 0.399], ["Sr", "4i", 0.1006, 0, 0.9245], ["Sr", "4i", 0.2556, 0, 0.2254], ["Pd", "4i", 0.3835, 0, 0.4419], ["Pd", "4i", 0.3909, 0, 0.9248], ["Pd", "4i", 0.4609, 0, 0.7766], ["Au", "4i", 0.2439, 0, 0.6267]], "relaxed_in": "r²SCAN", "starting_structure": "a calculated one from the Alexandria database"}, "ground_state": {"method": "r²SCAN", "program": "dft", "energy_above_hull_meV_per_atom": 76, "magnetic_order": "none"}, "notes_on_the_results": {"notes": ["The plasma frequency is 3.28 eV at 6° from [101], 2.34 along b and 2.21 at 15° from [10−1], with a root mean square of 2.65. On their own k-mesh, these sums have 0.30 states per eV and atom at the Fermi level.", "The resistivity times λ is 26.5 × 10⁻¹⁶ Ω m² at 10° from [101], 38.7 along b and 55.6 at 11° from [10−1], with a harmonic mean of 36.8."]}, "run_times": {"this_property": ["r²SCAN single point with band energies, 5 runs (14 atoms, 144 k-points): from 29 s (bands at 64 k-points) to 90 s (bands at 481 k-points) on 16 vCPUs (Intel Xeon), summing to 5.5 min.", "BoltzTraP2, band interpolation and Boltzmann transport, 3 runs (14 atoms, 6 bands): from 3 s (64 irreducible k-points) to 3 s (481 irreducible k-points) on 4 vCPUs (AMD EPYC), summing to 9 s.", "Together these used 88 vCPU-minutes."]}}